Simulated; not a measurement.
{"formula": "TlPbSeCl", "space_group": "R3m", "property": "band gap", "method": {"name": "HSE06, without phonons or spin–orbit coupling, but for the values that name the coupling", "program": "dft", "known_error": "In our tests on ten halides of Tl or Pb, HSE06 without spin–orbit coupling missed the measured gap by 0.3 eV on average, either way."}, "notes": ["The change that spin–orbit coupling makes to the gap is from HSE06 made self-consistent with it.", "In our tests on five halides of Tl or Pb, HSE06's gap with the coupling was 0.4 to 1.0 eV narrower than the measured one.", "The remaining notes are on the crystal's structure and ground state.", "The ground state's two gaps alone don't show whether spin–orbit coupling has inverted the bands."], "structure": {"cell": {"a": 4.296, "c": 23.028}, "sites": [["Tl", "3a", 0, 0, 0], ["Pb", "3a", 0, 0, 0.1754], ["Se", "3a", 0, 0, 0.5779], ["Cl", "3a", 0, 0, 0.7604]], "relaxed_in": "r²SCAN+rVV10", "starting_structure": "a calculated one from the Alexandria database"}, "values": {"band_gap_eV": 1.42, "gap_type": "direct", "valence_top_at": "Γ", "conduction_bottom_at": "Γ", "least_direct_gap_eV": 1.42, "band_gap_with_spin_orbit_eV": 1.05, "least_direct_gap_with_spin_orbit_eV": 1.05}, "ground_state": {"method": "r²SCAN+rVV10", "program": "dft", "energy_above_hull_meV_per_atom": 55, "band_gap_eV": 1.17, "band_gap_with_spin_orbit_eV": 0.83, "magnetic_order": "none"}, "run_times": {"this_property": ["HSE06 single point with band energies (4 atoms, 196 k-points, bands at 1 k-point): 26 s on 16 vCPUs (Intel Xeon).", "HSE06+SOC single point with band energies (4 atoms, 196 k-points, bands at 2 k-points): 2.2 min on 16 vCPUs (AMD EPYC).", "Together these used 42 vCPU-minutes."]}}